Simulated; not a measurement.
{"formula": "NaBa3Os2O9", "space_group": "P6_3/mmc", "property": "optical response and colour of a metal", "method": {"name": "r²SCAN", "program": "dft", "known_error": "In our tests on 21 metals, its reflectance near 633 nm missed the measured one by 4 percentage points in the median, but by 19 to 28 in copper, TiN and AuAl₂, and in an earlier test by 38 in VN."}, "notes": ["The spectrum is that of independent particles, without local fields or spin–orbit coupling. The free electrons' damping isn't calculated, but taken as 0.1 eV. The transitions between bands are smeared by 0.1 eV, and their lifetimes, which would smooth peaks and dips, are left out.", "A reflectance is a flat surface's at normal incidence, and the colour is that of its mirror reflection in daylight. They and ε are means over polarisations. The film is free-standing and has that mean ε, and the sunlight is AM1.5G. The sphere is far smaller than the wavelength, and a value for a range is a mean over photon energy. The dip is the lowest clear local minimum from 390 to 750 nm, and its place is only rough.", "These are the figures of the magnetic order that is given, and can change much with that order. The plasma energy and colour can be far off if the moments are false.", "The lowest plasmon is taken as the first energy at which ε₁ rises through zero with an ε₂ under 2, or under 5 if that zero is sharp. The strongest peak of energy loss can lie far higher.", "The remaining notes are on the crystal's structure and ground state.", "A real form can lie above another if it is made at high pressure or temperature. DFT can also misrank two forms, as r²SCAN puts rutile above anatase, and hcp Co above bcc.", "Without a U, r²SCAN can turn an insulating oxide or halide with moments into a metal.", "The magnetic orders were compared without spin–orbit coupling, which is strong on Os, and can change which is lowest.", "r²SCAN can give a metal moments that are too large, or that the real one lacks, and can choose the wrong order."], "caution": "The crystal's structure or ground state is in some doubt; see the notes after the results.", "structure": {"cell": {"a": 5.9, "c": 14.281}, "sites": [["Na", "2a", 0, 0, 0], ["Ba", "2b", 0, 0, 0.25], ["Ba", "4f", "1/3", "2/3", 0.0883], ["Os", "4f", "1/3", "2/3", 0.6624], ["O", "6h", 0.5082, 0.0164, 0.25], ["O", "12k", 0.18, 0.36, 0.5913]], "relaxed_in": "r²SCAN", "starting_structure": "a measured one from the Crystallography Open Database"}, "values": {"unscreened_plasma_energy_of_free_electrons_eV": 0.55, "least_unscreened_plasma_energy_over_polarisations_eV": 0.46, "polarisation_of_plasmon_and_onset": "along c", "lowest_plasmon_eV": 0.45, "interband_onset_eV": null, "width_of_clear_window_above_plasmon_eV": 0.74, "reflectance_percent": {"450 nm": 16, "550 nm": 29, "633 nm": 21, "650 nm": 19}, "permittivity_at_633_nm": {"ε1": 8.2, "ε2": 1.5}, "dip_in_reflectance": {"wavelength_nm": 740, "reflectance_percent": 13}, "interband_ε2": {"0.5 eV": 1.0, "0.75 eV": 0.2, "1 eV": 0.54, "1.25 eV": 1.6, "1.5 eV": 4.5, "2 eV": 2.4, "3 eV": 3.0, "5 eV": 2.1}, "colour_CIELAB": {"L*": 59, "a*": -15, "b*": 9, "C*": 17}, "sunlight_absorbed_by_an_opaque_piece_percent": 78, "daylight_through_a_10_nm_film_percent": 62, "width_of_hyperbolic_range_eV": 0.15, "absorption_of_a_small_sphere_in_water_um2_per_um3": {"400 to 700 nm": 8.5, "700 to 1350 nm": 3.1}, "mean_interband_ε2_from_800_to_2500_nm": 1.5}, "ground_state": {"method": "r²SCAN", "program": "dft", "energy_above_hull_meV_per_atom": 14, "magnetic_order": "ferromagnetic"}, "notes_on_the_results": {"notes": ["The free electrons' plasma energy is 0.55 eV (0.5 across c and 0.7 along c). The plasmon is given for light polarised along c, where the crystal conducts best. With the transitions between bands, the lowest plasmon lies at 0.45 eV, where that polarisation's ε₁ rises through zero and ε₂, with the free electrons' part, is 1.1. By axis, the lowest plasmons are: 0.64 eV across c and 0.45 eV along c.", "Up to 8 eV, the mean ε₂ of the transitions between bands has 5 peaks, of which the lowest in energy and the most prominent are 5.3 at 1.4 eV, 7.0 at 2.2 eV, 4.7 at 3.4 eV and 5.7 at 7.2 eV. For light polarised along c, the ε₂ of the transitions between bands is already over 1 at 0.3 eV, the lowest energy that is looked at, so no onset is given. But it falls under 1 higher up. Counting only energies below 5 eV, it stays there longest from 0.40 eV, and that stretch ends at 1.19 eV. It stays under 1 from the plasmon up to 1.19 eV, which is a clear window of 0.74 eV.", "At 633 nm, by axis, ε is 4.7 + 0.11i across c and 15 + 4.1i along c. Depending on the polarisation, it reflects 14% across c and 36% along c, a contrast of 23 points by the unrounded values.", "Between 0.5 and 5 eV, a small sphere of it in water absorbs with its most prominent peak at 0.54 eV, where its cross-section for each volume is 53 μm² per μm³ and ε is −3.5 + 0.73i for the polarisation that absorbs most. The sphere's plasmon needs ε₁ near −3.5 and a small ε₂.", "From 0.48 eV to 0.63 eV the crystal is hyperbolic: ε₁ is negative for one polarisation and positive for another, and in both larger in size than ε₂. The loss matters least at 0.56 eV, where ε is −2.6 + 0.47i across c and 3.5 + 0.46i along c. Its lower end is set by the positive ε₁, and just beyond it ε is 0.77 + 0.93i along c. Its upper end is set by the negative ε₁, and just beyond it ε is 0.05 + 0.21i across c.", "The remaining notes are on the crystal's structure and ground state.", "The crystal lies 14 meV per atom above another structure of this formula, one from Alexandria in space group P-3m1.", "The Os ions lie on a symmetry axis and, by a rough count from the net moment, may have their d level partly filled. Uniform strains that split it led to no clearly lower state, but no run started from a Jahn–Teller distortion that alternates from ion to ion. So r²SCAN could have missed a gap that needs such a distortion, or an order of the orbitals or charges.", "The ground state's Fermi level lies about 0.3 eV below a gap of about 0.6 eV, with 2 holes between them for every 30 atoms.", "Spin–orbit coupling takes the ground state's density of states at the Fermi level from 0.31 to 0.38 per eV per atom."]}, "run_times": {"this_property": ["r²SCAN single point with independent-particle optics (30 atoms, 576 k-points, 312 bands, k·p interpolation between the k-points, spin-polarised): 4.0 min on 16 vCPUs (AMD EPYC)."]}}